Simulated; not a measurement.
{"property": "XPS core-level shifts at a defect", "host": "cubic BN", "formula": "BN", "space_group": "F-43m", "defect": "C on a site of B", "symbol": "C_B(+1)", "charge": 1, "series": ["Core-level shifts of C in cubic BN", "Core-level shifts of the host's atoms around a guest on a site of B in cubic BN"], "method": "Every value is calculated by DFT, and not measured, in the plane-wave PAW program VASP 6.6.1. The cell has 216 sites, on a lattice from r²SCAN in our DFT code, with one mean-value k-point, a cutoff of 410 eV and the PAW files B_GW, C and N. The start is the lowest state of this charge in an earlier search of many sites, shapes and spins, in r²SCAN and HSE06. Its relaxation is in the meta-GGA r²SCAN, as a closed shell. That state's bonds, charges and core levels are used to choose at most three atoms, within 5.5 Å of the defect. On that structure, r²SCAN, the screened hybrid HSE06 and the GGA PBEsol give each one's binding energy as the difference of two total energies (ΔSCF), without and with a whole core hole. Its electron leaves the cell, the valence electrons relax, and the atoms and the other core electrons are held. The hole has no spin, and there is no spin–orbit coupling. Such an energy holds a constant of the PAW file, so only its shift is given, from a reference in the same supercell. Our own code aligns each cell with the perfect one by its far atoms' core levels, and takes out the potential of a charged defect's images, as Kumagai and Oba's point charges (Phys. Rev. B 89, 195205) in the crystal's calculated static permittivity. Bader charges are from critic2, with the smooth valence density summed in the whole density's basins, so they can differ from all-electron ones. The warm-ups start from neutral atoms' density, which in a charged cell draws a harmless warning from VASP's mixer (BRMIX).", "definitions": "A positive shift is to a higher binding energy. It's that between two peaks of one sample, with one Fermi level, in the limit of few defects. A defect that moves the Fermi level also moves all the peaks together, which isn't counted. A charged defect's own potential is counted, with no screening by free carriers or by a nearby defect of the other sign. The initial-state part is from the Kohn–Sham core level in the ground state, and the screening part is the rest, which is negative where the electrons screen the hole better than at the reference. The final state is the one that an SCF with a closed shell reached, and there are no satellites, widths or intensities. Few atoms lie beside a dilute defect, so a shift doesn't show that its peak could be seen. A small v is a vacancy.", "lab_check": "This method missed its lab check, whose mark was a mean miss of 25%. On 36 shifts of a host's atom with one or two known bonds changed, r²SCAN's mean miss was 0.63 eV, or 56% of the measured shifts' mean size (59% in HSE06 and 52% in PBEsol). Of the 34 that were measured at 0.3 eV or more, it gave 33 the right sign and 1 almost no shift, but it gave the smaller shift of Si–H in silicon the wrong sign. All are lines of O, C, Si, Ge or As, so no metal's line was checked, and none was measured at a lone defect in a bulk crystal. They are of the same bond at a surface, at an interface or in a film, where its strain, screening and charge differ. Our shift was too large in 13 of the 14 where our defect was charged (mostly O–H), and too small in 15 of the 22 where it was neutral. On 6 shifts between two forms of a guest, mostly in heavily doped or implanted samples, r²SCAN's mean miss was 2.55 eV (89%), with every sign right. Most of that miss is from two shifts in SiO₂ between forms of opposite charge, which it made about 2.5 times too large.", "known_error": "In our tests in r²SCAN, a cell about twice as large moved 35 shifts at 16 charged defects by a mean 0.02 eV (1.5% of their mean size) and at most 0.08, and 12 shifts at 6 neutral ones by a mean 0.04 eV (6%) and at most 0.15, at a deep defect in silicon. A cutoff of 600 eV with harder PAW files for the light elements moved 20 shifts by a mean 0.01 eV (0.7%). Like atoms' core levels in the perfect cells differ by up to 0.04 eV, and mostly by under 0.01, so a shift of under 0.1 eV means little. Searching 61 defects again, with three times the random moves, found a lower state at 7 of their 183 stable charges (4%).", "notes": ["In our test on one pair of gas molecules, the frozen core of this PAW file for B made the B 1s shift 7% larger than all-electron ΔSCF's in PySCF."], "lines": [{"line": "C 1s", "atom": "C1", "which": "the defect's own C", "neighbours_in_r²SCAN": "4 N at 1.51 Å", "Bader_charge_in_r²SCAN_e": 1.17, "against": "the line of C_N(-1) in the same crystal", "shift_eV": {"r²SCAN": 9.69, "HSE06": 9.86, "PBEsol": 9.39}, "agreement_between_methods": "The three methods agree on the sign. They span 0.47 eV, or 5% of their mean size.", "parts_in_r²SCAN_eV": {"initial_state": 9.95, "screening": -0.26}, "alignment_and_images_included_in_r²SCAN_eV": 1.06, "reference_sites_in_r²SCAN": [{"neighbours": "4 B at 1.55 Å", "Bader_charge_e": -2.47}]}, {"line": "N 1s", "atom": "N2", "which": "the N whose bonds the defect changes most, or one of several such, which is on or near a site of its own, 1.5 Å from the nearest part of the defect", "neighbours_in_r²SCAN": "1 C at 1.51 Å and 3 B at 1.60 Å", "Bader_charge_in_r²SCAN_e": -1.76, "against": "the line of N in the perfect crystal", "shift_eV": {"r²SCAN": 1.75, "HSE06": 1.8, "PBEsol": 1.74}, "agreement_between_methods": "The three methods agree on the sign. They span 0.06 eV, or 3% of their mean size.", "parts_in_r²SCAN_eV": {"initial_state": 1.93, "screening": -0.18}, "alignment_and_images_included_in_r²SCAN_eV": 0.52, "reference_sites_in_r²SCAN": [{"neighbours": "4 B at 1.56 Å", "Bader_charge_e": -2.19}]}, {"line": "B 1s", "atom": "B8", "which": "of the B at and around the defect, the one with the largest initial-state shift, which is on or near a site of its own, 2.6 Å from the nearest part of the defect", "neighbours_in_r²SCAN": "4 N at 1.55 to 1.60 Å", "Bader_charge_in_r²SCAN_e": 2.2, "against": "the line of B in the perfect crystal", "shift_eV": {"r²SCAN": 0.8, "HSE06": 0.82, "PBEsol": 0.8}, "agreement_between_methods": "The three methods agree on the sign. They span 0.02 eV, or 2% of their mean size.", "parts_in_r²SCAN_eV": {"initial_state": 0.8, "screening": 0.0}, "alignment_and_images_included_in_r²SCAN_eV": 0.51, "reference_sites_in_r²SCAN": [{"neighbours": "4 N at 1.56 Å", "Bader_charge_e": 2.19}]}], "structure_in_r²SCAN": {"shape": "One C lies on a 4-fold site of B, with 4 N at 1.51 Å.", "largest_force_eV_per_Å": 0.02, "triplet_above_the_closed_shell_at_this_structure_and_k_point_eV": 5.58, "nearest_and_most_shifted_atoms": {"columns": "atom, x, y and z (Å from the defect's middle), Bader charge (e), and initial-state shift (eV; B 1s, C 1s and N 1s) from its own site in the perfect crystal, or for one of the defect's own atoms from its reference", "rows": ["C1 0.000 0.000 0.000 +1.17 +9.95", "N2 0.870 -0.869 -0.869 -1.76 +1.93", "N3 0.870 0.870 0.870 -1.76 +1.93", "N4 -0.869 0.870 -0.869 -1.76 +1.93", "N5 -0.870 -0.870 0.870 -1.76 +1.93", "B6 1.811 -1.811 0.021 +2.20 +0.80", "B7 -1.811 -0.021 -1.811 +2.20 +0.80", "B8 -0.021 -1.811 -1.811 +2.20 +0.80", "B9 -1.811 0.021 1.811 +2.20 +0.80", "B10 0.021 -1.811 1.811 +2.20 +0.80", "B11 -0.021 1.811 1.811 +2.20 +0.80", "B12 1.811 -0.021 1.811 +2.20 +0.80", "B13 -1.811 -1.811 -0.021 +2.20 +0.80", "B14 -1.811 1.811 0.021 +2.20 +0.80", "B15 1.811 1.811 -0.021 +2.20 +0.80", "B16 0.022 1.811 -1.811 +2.20 +0.80"]}, "references": {"C_N(-1)": "One C lies on a 4-fold site of N, with 4 B at 1.55 Å."}, "primitive_cell_Å": ["1.8049 -1.8049 0.0000", "-1.8049 0.0000 -1.8049", "1.8049 1.8049 0.0000"], "supercell_matrix": [[-3, 0, 3], [-3, 0, -3], [-3, -6, -3]], "nearest_image_Å": 10.8}, "run_times": ["r²SCAN relaxation in VASP, with core levels and a triplet's single point, 2 runs (216 atoms): 216 to 318 s each on 16 vCPUs (AMD EPYC).", "r²SCAN relaxation of the perfect cell in VASP, with core levels (216 atoms): 154 s on 16 vCPUs (AMD EPYC).", "r²SCAN single point in VASP, and its Bader charges in critic2, 3 runs (216 atoms): 88 to 168 s each on 16 vCPUs (AMD EPYC, Intel Xeon).", "r²SCAN single points without a core hole and with each, in VASP, from a semilocal warm-up, 4 runs (216 atoms): 161 to 760 s each on 16 vCPUs (AMD EPYC).", "HSE06 single point without a core hole, in VASP, from a semilocal warm-up, 3 runs (216 atoms): 323 to 555 s each on 16 vCPUs (AMD EPYC, Intel Xeon).", "HSE06 single point with a core hole, in VASP, from a semilocal warm-up, 6 runs (216 atoms): 318 to 534 s each on 16 vCPUs (AMD EPYC, Intel Xeon).", "PBEsol single points without a core hole and with each, in VASP, from a semilocal warm-up, 4 runs (216 atoms): 101 to 334 s each on 16 vCPUs (AMD EPYC).", "PBEsol single point without a core hole, in VASP, from a semilocal warm-up (216 atoms): 150 s on 16 vCPUs (AMD EPYC)."]}